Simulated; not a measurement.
{"material": "amorphous SiO₂/largely crystalline HfO₂ with an oxide layer of 50% Ca and 50% Pr", "family": "dipole layers between amorphous silica and largely crystalline hafnia", "design": {"dopant": "Pr", "codopant": "Ca", "share": 50}, "added_cations_1e14_per_cm2": {"Ca": 3.63, "Pr": 3.63}, "method": "Learned potentials made this structure. NEP89 quenched the two films, and PET-MAD relaxed them, and then, with every mass set to 25 u, melted the middle of the stack at 5000 K, held it at 3200 K for 4.5 ps, cooled it to 1400 K in 9 ps and then to 100 K, and relaxed it. r²SCAN in our DFT code at 500 eV (PAW, Γ point, dipole correction) then relaxed it for up to 12 steps, towards 0.12 eV/Å. Atoms tagged 0 stayed where the potentials put them, and those tagged 2 moved as one body. The undoped stacks' and crystalline oxides' values were calculated beforehand in our DFT code, with the same PAW files. A threshold shift is the vacuum step of a blank, which is the same stack with a layer of HfO₂, less this stack's. The learned potential is poor for open 4f shells, so it melted La in place of Pr, and only the DFT relaxation tells the two apart. There Pr is trivalent, with its 4f electrons held in the core, so their levels are left out of the gap.", "check_against_measurements": "This method missed its check: for six elements, differences between mean shifts were 0.32 V off, where 0.25 was allowed and predicting no change gives 0.44. That supports a large change's direction, and not its size. The other quantities are unchecked. No measured shift was compared for Ca. No measured shift was compared for Pr.", "limits": "There is no silicon channel, gate metal or fixed charge, and the layer was put at the interface by hand. The potentials have no explicit long-range electrostatics. PET-MAD's energies favour large dipoles more than r²SCAN's do, so it probably exaggerates differences between layers. The slab's free faces can set its gap. The melt's height is fixed by an assumed volume for each oxide, which the added thickness mostly repeats.", "note": "This is one small glass. Its step scatters from glass to glass by 0.6 to 1.2 V, depending on the layer, so only the mean of many is a prediction. A state's shares are as our DFT code divides it among the atoms, and another division would give other shares.", "caution": "Some of these results are doubtful; see the notes after them.", "zero_of_the_shifts": "The blank only adds HfO₂ to HfO₂, which should shift nothing, yet its vacuum step lies 0.26 ± 0.05 V from that of the stack with no layer, for an unknown cause. So the zero of these shifts is unsure by about that much, and those from the blank were mostly more negative than the measured ones.", "threshold_shift_of_all_cells_V": {"mean": -0.807, "standard_error": 0.086, "cells": 125, "mean_from_the_stack_with_no_layer": -0.549}, "r2SCAN": {"vacuum_step_hafnia_less_silica_eV": -0.424, "slab_gap_eV": 4.016, "highest_filled_state_shares": {"O": 0.95, "Si": 0.0, "Hf": 0.04, "Pr": 0.0, "Ca": 0.0}, "lowest_empty_state_shares": {"O": 0.46, "Si": 0.0, "Hf": 0.53, "Pr": 0.0, "Ca": 0.0}, "threshold_shift_V": -1.251, "largest_force_left_eV_per_angstrom": 0.025, "dopants": {"Ca": {"effective_coordination_number": 4.94, "oxygen_bond_angstrom": 2.362, "share_of_its_oxygens_on_Si": 0.71, "share_of_its_oxygens_on_Hf": 0.29}, "Pr": {"effective_coordination_number": 5.77, "oxygen_bond_angstrom": 2.419, "share_of_its_oxygens_on_Si": 0.32, "share_of_its_oxygens_on_Hf": 0.74}}, "Si_O_Si_bridges": 43, "oxygens_on_one_Si": 10, "O_O_bonds": 0}, "structure_from_the_learned_potentials": {"cell_angstrom": [10.5, 10.5, 29.0], "elements": "O O O Si O O O Si Si Si O O O O Si O O O O O O O O O O Si Si O O O Si Si O Si O O Si O O O Si Si Si O Si O O Si O O O O O O O O Si O Si O O Si Si O Si O Si Si O Si O O O Hf O O Hf O O Hf O O O Hf O O Hf Hf Hf O O Hf Hf O O O Hf Hf O O O O O O O Hf O Hf Hf Hf O O O O O O O Hf O O Hf O O Hf O Hf O O O Hf Hf O Hf O O O O O O O O Hf Hf O O Pr Pr Pr O Ca Ca O Ca O O Pr O Ca O O O O", "tags": "100111011010110110000010100110101110001000001010011100100010110000110111221221111112122221112211212222122111121212221111221121111111212112222121111111111111111111", "positions_angstrom": [[9.409, 1.163, 12.888], [8.244, 7.063, 5.12], [1.873, 1.411, 6.939], [2.516, 7.051, 11.771], [1.232, 6.555, 12.59], [2.293, 6.403, 10.19], [1.326, 9.439, 7.208], [7.492, 6.226, 11.011], [9.929, 2.699, 9.542], [7.905, 9.722, 8.415], [7.042, 2.422, 12.291], [9.821, 8.393, 6.398], [8.409, 9.411, 11.943], [1.801, 3.244, 12.7], [4.308, 3.884, 6.328], [2.589, 1.022, 11.522], [5.552, 3.378, 10.337], [9.495, 9.501, 8.745], [7.973, 9.884, 5.204], [5.726, 4.216, 5.605], [7.394, 2.097, 5.472], [3.8, 10.243, 7.433], [0.806, 2.706, 10.354], [7.485, 3.846, 7.521], [7.456, 5.802, 9.419], [7.238, 3.66, 5.908], [0.405, 1.994, 6.688], [3.107, 3.634, 10.447], [6.658, 5.12, 11.915], [1.698, 5.361, 7.675], [5.368, 4.092, 14.76], [2.68, 9.256, 8.056], [3.801, 6.479, 12.484], [1.987, 10.03, 11.065], [8.825, 2.04, 10.502], [7.784, 0.582, 7.534], [1.443, 4.853, 6.144], [3.001, 4.612, 5.634], [6.618, 7.585, 11.221], [8.394, 4.509, 5.13], [8.338, 4.94, 8.379], [3.43, 1.327, 7.328], [1.965, 6.646, 8.614], [0.536, 7.417, 8.671], [6.931, 9.195, 11.298], [4.382, 4.26, 7.932], [9.494, 4.265, 9.344], [0.031, 8.687, 7.8], [7.431, 8.528, 7.376], [2.324, 9.834, 9.512], [2.614, 8.725, 11.768], [5.774, 9.751, 12.245], [0.649, 3.451, 6.051], [0.347, 5.81, 5.341], [7.021, 9.756, 9.756], [4.195, 2.248, 6.241], [9.213, 5.822, 5.656], [9.158, 5.789, 7.283], [6.011, 3.643, 11.896], [9.852, 1.128, 5.808], [10.436, 9.554, 13.814], [2.146, 2.619, 11.286], [8.248, 0.815, 5.98], [3.086, 7.684, 7.995], [8.273, 8.459, 5.961], [10.147, 2.132, 8.084], [9.744, 10.094, 12.476], [4.26, 3.357, 9.335], [3.798, 1.894, 8.8], [8.674, 2.41, 12.116], [0.393, 10.141, 11.32], [8.907, 6.361, 11.685], [9.224, 1.053, 21.605], [5.3, 9.89, 22.305], [7.08, 0.429, 14.936], [4.027, 2.747, 23.503], [5.5, 6.21, 21.993], [9.136, 9.356, 16.466], [9.547, 7.909, 21.041], [2.299, 4.301, 19.86], [10.386, 6.57, 15.216], [6.676, 8.159, 17.673], [1.494, 3.656, 15.615], [2.92, 7.772, 23.249], [2.272, 8.078, 15.187], [1.132, 4.423, 21.81], [5.394, 2.677, 21.963], [7.854, 1.01, 23.141], [0.462, 6.419, 21.793], [6.362, 0.878, 17.632], [3.573, 0.819, 17.894], [7.075, 0.737, 19.478], [2.68, 4.426, 23.112], [3.481, 9.727, 23.698], [9.042, 3.883, 21.208], [7.251, 6.89, 21.052], [0.061, 2.621, 22.07], [2.386, 0.756, 19.576], [6.099, 8.158, 22.794], [6.948, 5.998, 23.49], [3.886, 4.33, 21.467], [6.414, 4.396, 21.586], [7.996, 6.072, 18.743], [8.814, 9.531, 23.103], [1.225, 8.368, 22.34], [7.122, 9.131, 15.925], [10.023, 1.597, 16.254], [0.265, 8.423, 15.436], [8.45, 4.158, 18.989], [8.075, 7.632, 22.664], [8.599, 1.968, 18.84], [9.222, 2.68, 23.622], [9.157, 4.04, 17.105], [1.549, 2.756, 23.675], [1.65, 6.181, 23.554], [1.204, 0.764, 22.134], [1.16, 9.542, 17.025], [7.664, 8.019, 19.424], [0.591, 10.199, 19.72], [6.613, 3.801, 18.0], [10.311, 9.86, 21.541], [3.953, 7.8, 21.591], [2.951, 0.439, 14.962], [4.845, 2.385, 17.895], [6.237, 0.067, 23.88], [3.215, 9.376, 16.358], [6.359, 9.38, 20.306], [1.086, 1.607, 18.187], [3.188, 9.51, 19.898], [3.39, 7.628, 19.575], [0.486, 3.266, 17.233], [3.488, 3.871, 18.334], [7.986, 4.324, 22.988], [6.969, 4.32, 14.867], [6.517, 0.949, 21.576], [1.88, 6.38, 20.204], [3.7, 7.767, 17.616], [6.747, 2.762, 23.471], [9.378, 6.056, 23.0], [3.903, 0.951, 21.627], [4.105, 6.038, 23.512], [10.138, 0.136, 17.865], [2.779, 1.146, 23.273], [5.47, 2.175, 19.8], [8.623, 9.809, 19.096], [5.068, 0.722, 13.936], [1.149, 1.708, 14.397], [5.659, 5.998, 17.525], [5.083, 2.775, 15.737], [5.306, 7.535, 13.602], [8.61, 5.782, 14.052], [1.892, 2.486, 20.561], [0.18, 5.085, 11.406], [7.299, 7.618, 14.732], [5.032, 9.205, 15.38], [7.736, 2.354, 16.172], [4.564, 5.421, 15.191], [2.165, 5.747, 14.552], [9.333, 3.736, 12.681], [4.987, 3.525, 13.185], [0.466, 4.319, 18.978], [4.978, 6.396, 19.727]]}, "structure_after_r2SCAN": {"cell_angstrom": [10.5, 10.5, 29.0], "elements": "O O O Si O O O Si Si Si O O O O Si O O O O O O O O O O Si Si O O O Si Si O Si O O Si O O O Si Si Si O Si O O Si O O O O O O O O Si O Si O O Si Si O Si O Si Si O Si O O O Hf O O Hf O O Hf O O O Hf O O Hf Hf Hf O O Hf Hf O O O Hf Hf O O O O O O O Hf O Hf Hf Hf O O O O O O O Hf O O Hf O O Hf O Hf O O O Hf Hf O Hf O O O O O O O O Hf Hf O O Pr Pr Pr O Ca Ca O Ca O O Pr O Ca O O O O", "tags": "100111011010110110000010100110101110001000001010011100100010110000110111221221111112122221112211212222122111121212221111221121111111212112222121111111111111111111", "positions_angstrom": [[9.452, 1.129, 12.811], [8.244, 7.063, 5.12], [1.873, 1.411, 6.939], [2.502, 7.061, 11.738], [1.204, 6.588, 12.535], [2.288, 6.386, 10.172], [1.326, 9.439, 7.208], [7.493, 6.208, 10.975], [9.945, 2.708, 9.531], [7.905, 9.722, 8.415], [7.06, 2.371, 12.222], [9.821, 8.393, 6.398], [8.414, 9.383, 11.868], [1.787, 3.308, 12.636], [4.308, 3.884, 6.328], [2.565, 1.046, 11.517], [5.617, 3.295, 10.239], [9.495, 9.501, 8.745], [7.973, 9.884, 5.204], [5.726, 4.216, 5.605], [7.394, 2.097, 5.472], [3.8, 10.243, 7.433], [0.846, 2.746, 10.294], [7.485, 3.846, 7.521], [7.445, 5.826, 9.373], [7.238, 3.66, 5.908], [0.405, 1.994, 6.688], [3.164, 3.653, 10.438], [6.646, 5.075, 11.812], [1.698, 5.361, 7.675], [5.396, 4.021, 14.582], [2.68, 9.256, 8.056], [3.781, 6.442, 12.416], [1.991, 10.045, 11.035], [8.853, 2.002, 10.458], [7.784, 0.582, 7.534], [1.443, 4.853, 6.144], [3.001, 4.612, 5.634], [6.619, 7.564, 11.171], [8.394, 4.509, 5.13], [8.338, 4.94, 8.379], [3.43, 1.327, 7.328], [1.965, 6.646, 8.614], [0.536, 7.417, 8.671], [6.926, 9.169, 11.247], [4.382, 4.26, 7.932], [9.48, 4.264, 9.347], [0.031, 8.687, 7.8], [7.431, 8.528, 7.376], [2.349, 9.876, 9.49], [2.616, 8.734, 11.727], [5.745, 9.723, 12.149], [0.649, 3.451, 6.051], [0.347, 5.81, 5.341], [6.996, 9.763, 9.725], [4.195, 2.248, 6.241], [9.213, 5.822, 5.656], [9.158, 5.789, 7.283], [6.041, 3.59, 11.793], [9.852, 1.128, 5.808], [10.502, 9.503, 13.666], [2.166, 2.655, 11.25], [8.248, 0.815, 5.98], [3.086, 7.684, 7.995], [8.273, 8.459, 5.961], [10.147, 2.132, 8.084], [9.76, 10.063, 12.375], [4.285, 3.346, 9.313], [3.798, 1.894, 8.8], [8.693, 2.372, 12.065], [0.387, 10.142, 11.199], [8.908, 6.326, 11.643], [9.27, 1.03, 21.295], [5.347, 9.867, 21.996], [7.198, 0.388, 14.708], [4.073, 2.724, 23.194], [5.546, 6.188, 21.684], [9.21, 9.27, 16.241], [9.592, 7.888, 20.726], [2.362, 4.28, 19.574], [10.481, 6.482, 15.135], [6.716, 8.156, 17.419], [1.56, 3.587, 15.424], [2.966, 7.75, 22.94], [2.366, 8.046, 14.962], [1.178, 4.4, 21.501], [5.44, 2.654, 21.653], [7.9, 0.988, 22.832], [0.509, 6.397, 21.483], [6.403, 0.84, 17.367], [3.625, 0.799, 17.629], [7.132, 0.708, 19.201], [2.726, 4.403, 22.803], [3.527, 9.705, 23.389], [9.083, 3.859, 20.884], [7.307, 6.858, 20.744], [0.108, 2.599, 21.76], [2.43, 0.723, 19.305], [6.145, 8.136, 22.485], [6.995, 5.975, 23.181], [3.932, 4.308, 21.158], [6.46, 4.373, 21.276], [8.031, 6.062, 18.417], [8.86, 9.509, 22.794], [1.272, 8.345, 22.031], [7.198, 9.105, 15.69], [10.05, 1.553, 15.985], [0.371, 8.335, 15.258], [8.468, 4.162, 18.686], [8.121, 7.609, 22.355], [8.648, 1.945, 18.486], [9.269, 2.658, 23.313], [9.185, 4.049, 16.809], [1.595, 2.733, 23.366], [1.696, 6.159, 23.244], [1.25, 0.742, 21.825], [1.239, 9.5, 16.806], [7.725, 8.002, 19.147], [0.654, 10.15, 19.433], [6.639, 3.78, 17.716], [10.357, 9.838, 21.232], [4.0, 7.778, 21.282], [2.995, 0.39, 14.745], [4.881, 2.37, 17.644], [6.284, 0.045, 23.571], [3.278, 9.353, 16.157], [6.406, 9.356, 20.009], [1.131, 1.564, 17.919], [3.258, 9.472, 19.545], [3.441, 7.585, 19.277], [0.491, 3.222, 16.99], [3.54, 3.854, 18.045], [8.032, 4.301, 22.679], [6.993, 4.238, 14.652], [6.563, 0.926, 21.267], [1.925, 6.353, 19.898], [3.779, 7.678, 17.32], [6.794, 2.74, 23.162], [9.425, 6.034, 22.691], [3.95, 0.928, 21.318], [4.151, 6.016, 23.202], [10.187, 0.094, 17.602], [2.825, 1.124, 22.964], [5.534, 2.168, 19.521], [8.686, 9.798, 18.849], [5.124, 0.718, 13.818], [1.177, 1.635, 14.224], [5.721, 6.0, 17.257], [5.141, 2.667, 15.5], [5.279, 7.575, 13.464], [8.656, 5.724, 14.031], [1.954, 2.468, 20.273], [0.199, 5.077, 11.383], [7.301, 7.547, 14.541], [5.103, 9.222, 15.175], [7.763, 2.315, 15.983], [4.598, 5.327, 15.062], [2.226, 5.648, 14.429], [9.343, 3.702, 12.609], [4.963, 3.462, 13.024], [0.517, 4.293, 18.703], [5.024, 6.356, 19.447]]}, "notes_on_the_results": {"known_limit": "Where our DFT code holds a lanthanide's 4f shell in the core, it uses pslibrary's PAW files with an added f projector. That projector was set by agreement with VASP, so a repeat in VASP isn't wholly independent. "}, "run_times": ["melt and quench of 2 cells with the learned potential PET-MAD, 64 runs (162 atoms): 2,072 to 5,404 s each on 4 vCPUs (AMD EPYC, Intel Xeon).", "r²SCAN relaxation in our DFT code, 126 runs (162 atoms): 146 to 1,388 s each on 16 vCPUs (AMD EPYC, Intel Xeon).", "HSE06 single point in our DFT code, 4 runs (162 atoms): 453 to 1,267 s each on 16 vCPUs (AMD EPYC, Intel Xeon)."]}